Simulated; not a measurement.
{"formula": "CeIr2", "space_group": "Fd-3m", "property": "formation and cohesive energy", "units": {"formation energy": "eV per atom", "cohesive energy": "eV per atom"}, "notes": ["These energies are for 0 K, without zero-point motion, and without spin–orbit coupling unless their method names it.", "The starting structure is a calculated one from the Materials Project, with 6 atoms in the primitive cell.", "Each ground state has the lowest of a few collinear magnetic orders, which needn't be the real crystal's.", "A method without structure_from relaxed the crystal itself. Its time sums all of its runs on this crystal, with any search of magnetic orders. A method with structure_from starts from that ground state, whose runs its time leaves out, and so does one with relaxed_again_from, which then relaxes the crystal by its own method. Runs on elements and free atoms, which many crystals share, are mostly left out too. Machines differ, so like runs' times can differ severalfold. K-points are counted before symmetry."], "calculated": {"learned potentials": [{"method": "MACE-MPA-0 (a learned potential that was trained on PBE), at its own relaxed structure and not DFT's", "program": "UPET 0.3.1; MACE 0.3.16; ASE 3.30", "values": {"formation energy": -0.778}, "vCPU_hours": 0.29, "longest_run": "The learned potentials MACE-MPA-0, PET-OMat and PET-OMATPES, relaxation in each (24 atoms): 41 s on 4 vCPUs (AMD EPYC)", "time_is_shared_with": ["PET-OMATPES", "PET-OMat"]}, {"method": "PET-OMat (a learned potential that was trained on PBE), at its own relaxed structure and not DFT's", "program": "UPET 0.3.1; MACE 0.3.16; ASE 3.30", "values": {"formation energy": -0.787}, "vCPU_hours": 0.29, "longest_run": "The learned potentials MACE-MPA-0, PET-OMat and PET-OMATPES, relaxation in each (24 atoms): 41 s on 4 vCPUs (AMD EPYC)", "time_is_shared_with": ["PET-OMATPES", "MACE-MPA-0"]}, {"method": "PET-OMATPES (a learned potential that was trained on r²SCAN), at its own relaxed structure and not DFT's", "program": "UPET 0.3.1; MACE 0.3.16; ASE 3.30", "values": {"formation energy": -0.849}, "vCPU_hours": 0.29, "longest_run": "The learned potentials MACE-MPA-0, PET-OMat and PET-OMATPES, relaxation in each (24 atoms): 41 s on 4 vCPUs (AMD EPYC)", "time_is_shared_with": ["PET-OMat", "MACE-MPA-0"]}], "the local density approximation": [{"method": "LDA", "program": "our DFT code", "notes": ["Its PAW files were made for PBE, and in tests two programs' LDA formation energies typically differed by 0.01 eV per atom, and by 0.02 in oxides."], "values": {"formation energy": -0.719}, "magnetic_order": "none", "vCPU_hours": 1.3, "longest_run": "Our DFT code, LDA single point (12 atoms, 256 k-points, spin-polarised, light settings): 7.8 min on 4 vCPUs (Intel Xeon)"}], "GGAs": [{"method": "AM05", "program": "VASP 6.6.1", "values": {"formation energy": -0.708}, "magnetic_order": "none"}, {"method": "BLYP", "program": "our DFT code", "values": {"formation energy": -0.871}, "magnetic_order": "ferromagnetic, undecided", "vCPU_hours": 3.4, "longest_run": "Our DFT code, BLYP single point (12 atoms, 256 k-points, spin-polarised, light settings): 9.6 min on 4 vCPUs (Intel Xeon)"}, {"method": "PBE", "program": "VASP 6.6.1", "values": {"formation energy": -0.773}, "magnetic_order": "none"}, {"method": "PBE", "program": "our DFT code", "values": {"formation energy": -0.767}, "magnetic_order": "none", "vCPU_hours": 1.4, "longest_run": "Our DFT code, PBE single point (12 atoms, 256 k-points, spin-polarised, light settings): 8.2 min on 4 vCPUs (Intel Xeon)"}, {"method": "PBEsol", "program": "our DFT code", "values": {"formation energy": -0.723}, "magnetic_order": "none", "vCPU_hours": 1.1, "longest_run": "Our DFT code, PBEsol single point (12 atoms, 256 k-points, spin-polarised, light settings): 7.9 min on 4 vCPUs (Intel Xeon)"}, {"method": "PBEsol", "program": "VASP 6.6.1", "values": {"formation energy": -0.723}, "magnetic_order": "none"}, {"method": "revPBE", "program": "our DFT code", "values": {"formation energy": -0.775}, "magnetic_order": "none", "vCPU_hours": 2.1, "longest_run": "Our DFT code, revPBE single point (12 atoms, 256 k-points, spin-polarised, light settings): 8.8 min on 4 vCPUs (Intel Xeon)"}, {"method": "RPBE", "program": "our DFT code", "values": {"formation energy": -0.777}, "magnetic_order": "none", "vCPU_hours": 0.64, "longest_run": "Our DFT code, RPBE single point (12 atoms, 256 k-points, spin-polarised, light settings): 78 s on 4 vCPUs (AMD EPYC)"}], "GGAs with dispersion forces": [{"method": "BEEF-vdW", "program": "VASP 6.6.1", "values": {"formation energy": -0.781}, "magnetic_order": "none"}, {"method": "optB86b-vdW", "program": "VASP 6.6.1", "values": {"formation energy": -0.765}, "magnetic_order": "none"}, {"method": "optB88-vdW", "program": "VASP 6.6.1", "values": {"formation energy": -0.818}, "magnetic_order": "ferromagnetic, undecided"}, {"method": "PBE+D3", "program": "our DFT code", "values": {"formation energy": -0.732}, "magnetic_order": "none", "vCPU_hours": 0.52, "longest_run": "Our DFT code, PBE+D3 single point (12 atoms, 256 k-points, spin-polarised, light settings): 69 s on 4 vCPUs (AMD EPYC)"}, {"method": "rev-vdW-DF2", "program": "VASP 6.6.1", "values": {"formation energy": -0.767}, "magnetic_order": "none"}, {"method": "revPBE+D3", "program": "our DFT code", "values": {"formation energy": -0.697}, "magnetic_order": "none", "vCPU_hours": 0.56, "longest_run": "Our DFT code, revPBE+D3 single point (12 atoms, 256 k-points, spin-polarised, light settings): 71 s on 4 vCPUs (Intel Xeon)"}, {"method": "rVV10", "program": "VASP 6.6.1", "values": {"formation energy": -0.784}, "magnetic_order": "none"}, {"method": "vdW-DF-cx", "program": "VASP 6.6.1", "values": {"formation energy": -0.742}, "magnetic_order": "none"}, {"method": "vdW-DF2", "program": "VASP 6.6.1", "values": {"formation energy": -0.88}, "magnetic_order": "none"}, {"method": "vdW-DF3-opt2", "program": "VASP 6.6.1", "values": {"formation energy": -0.765}, "magnetic_order": "none"}, {"method": "BEEF-vdW, with its ensemble's spread", "program": "VASP 6.6.1", "relaxed_again_from": "r²SCAN", "magnetic_order_of_its_ground_state": "ferromagnetic, undecided", "uncertainty_of_the_calculation": {"formation energy": 0.09}, "values": {"formation energy": -0.786}}], "meta-GGAs": [{"method": "MS2", "program": "VASP 6.6.1", "values": {"formation energy": -0.716}, "magnetic_order": "none"}, {"method": "OFR2", "program": "VASP 6.6.1", "notes": ["In our tests this functional took one or more elements, which it isn't run on, to energies that seem too low by over 0.1 eV per atom. A compound could do the same."], "values": {"formation energy": -0.787}, "magnetic_order": "none"}, {"method": "revTPSS", "program": "VASP 6.6.1", "notes": ["In our tests this functional took one or more elements, which it isn't run on, to energies that seem too low by over 0.1 eV per atom. A compound could do the same."], "values": {"formation energy": -0.701}, "magnetic_order": "none"}, {"method": "r²SCAN", "program": "our DFT code", "values": {"formation energy": -0.823, "cohesive energy": 6.9}, "magnetic_order": "ferromagnetic, undecided", "vCPU_hours": 1.2, "longest_run": "Our DFT code, r²SCAN single point (6 atoms, 7×7×7 k-mesh, spin-polarised, light settings): 3.2 min on 4 vCPUs (Intel Xeon)"}, {"method": "r²SCAN", "program": "VASP 6.6.1", "values": {"formation energy": -0.829, "cohesive energy": 6.89}, "magnetic_order": "ferromagnetic"}, {"method": "r²SCAN+D3", "program": "our DFT code", "values": {"formation energy": -0.806}, "magnetic_order": "ferromagnetic, undecided", "vCPU_hours": 0.74, "longest_run": "Our DFT code, r²SCAN+D3 single point (12 atoms, 256 k-points, spin-polarised, light settings): 71 s on 4 vCPUs (AMD EPYC)"}, {"method": "r²SCAN+D4", "program": "our DFT code", "values": {"formation energy": -0.817}, "magnetic_order": "ferromagnetic, undecided", "vCPU_hours": 1.4, "longest_run": "Our DFT code, r²SCAN+D4 single point with band energies (6 atoms, 9×9×9 k-mesh, bands at 72 k-points, spin-polarised): 4.5 min on 4 vCPUs (Intel Xeon)"}, {"method": "r²SCAN+rVV10", "program": "our DFT code", "values": {"formation energy": -0.8, "cohesive energy": 7.31}, "magnetic_order": "ferromagnetic, undecided", "vCPU_hours": 1.5, "longest_run": "Our DFT code, r²SCAN+rVV10 single point with density of states (6 atoms, 6×6×6 k-mesh, 12×12×12 k-mesh for the density of states, spin-polarised): 5.0 min on 4 vCPUs (Intel Xeon)"}, {"method": "r²SCAN-L", "program": "VASP 6.6.1", "notes": ["In our tests this functional took one or more elements, which it isn't run on, to energies that seem too low by over 0.1 eV per atom. A compound could do the same."], "values": {"formation energy": -0.837}, "magnetic_order": "none"}, {"method": "SCAN", "program": "VASP 6.6.1", "values": {"formation energy": -0.897}, "magnetic_order": "ferromagnetic"}, {"method": "r²SCAN+rVV10, corrected for spin–orbit coupling", "program": "our DFT code", "structure_from": "r²SCAN+rVV10", "spin_orbit_shift_from": {"formation energy": "r²SCAN+rVV10+SOC in our DFT code"}, "values": {"formation energy": -0.813}, "vCPU_hours": 0.53, "longest_run": "Our DFT code, r²SCAN+rVV10+SOC single point with density of states (6 atoms, 6×6×6 k-mesh, 12×12×12 k-mesh for the density of states): 2.0 min on 16 vCPUs (AMD EPYC)"}], "hybrid functionals": [{"method": "B3LYP", "program": "our DFT code", "notes": ["Elemental Ce has several states of the f electrons in B3LYP, and we haven't checked that the lowest is found. So a formation energy is less sure than usual."], "values": {"formation energy": -0.959}, "magnetic_order": "ferromagnetic", "vCPU_hours": 2.7, "longest_run": "Our DFT code, r²SCAN single point (6 atoms, 7×7×7 k-mesh, spin-polarised, light settings): 3.2 min on 4 vCPUs (Intel Xeon)", "notes_on_the_results": {"notes": ["Its formation energy is from double hcp Ce (space group P6_3/mmc, ferromagnetic in the lowest state that our search found in B3LYP; B3LYP puts this form 18 meV per atom lower than fcc Ce) and fcc Ir (space group Fm-3m)."]}}, {"method": "HSE06", "program": "our DFT code", "notes": ["Elemental Ce has several states of the f electrons in HSE06, and we haven't checked that the lowest is found. So a formation energy is less sure than usual."], "values": {"formation energy": -0.838}, "magnetic_order": "ferromagnetic", "vCPU_hours": 3.1, "longest_run": "Our DFT code, r²SCAN single point (6 atoms, 9×9×9 k-mesh, spin-polarised): 4.0 min on 4 vCPUs (Intel Xeon)", "notes_on_the_results": {"notes": ["Its formation energy is from distorted fcc Ce (space group I4/mmm, ferromagnetic in the lowest state that our search found in HSE06) and fcc Ir (space group Fm-3m)."]}}, {"method": "HSE06+D3", "program": "our DFT code", "notes": ["Elemental Ce has several states of the f electrons in HSE06+D3, and we haven't checked that the lowest is found. So a formation energy is less sure than usual."], "values": {"formation energy": -0.727}, "magnetic_order": "none", "vCPU_hours": 4.2, "longest_run": "Our DFT code, HSE06+D3 relaxation (6 atoms, 5×5×5 k-mesh, spin-polarised, 5 steps): 5.2 min on 16 vCPUs (Intel Xeon)", "notes_on_the_results": {"notes": ["Its formation energy is from distorted fcc Ce (space group I4/mmm, ferromagnetic in the lowest state that our search found in HSE06+D3) and fcc Ir (space group Fm-3m)."]}}, {"method": "HSEsol", "program": "our DFT code", "notes": ["Elemental Ce has several states of the f electrons in HSEsol, and we haven't checked that the lowest is found. So a formation energy is less sure than usual."], "values": {"formation energy": -0.836}, "magnetic_order": "ferromagnetic", "vCPU_hours": 2.6, "longest_run": "Our DFT code, r²SCAN single point (6 atoms, 7×7×7 k-mesh, spin-polarised, light settings): 3.2 min on 4 vCPUs (Intel Xeon)", "notes_on_the_results": {"notes": ["Its formation energy is from fcc Ce (space group Fm-3m, ferromagnetic in the lowest state that our search found in HSEsol) and fcc Ir (space group Fm-3m)."]}}, {"method": "PBE0", "program": "our DFT code", "notes": ["Elemental Ce has several states of the f electrons in PBE0, and we haven't checked that the lowest is found. So a formation energy is less sure than usual."], "values": {"formation energy": -0.866}, "magnetic_order": "ferromagnetic", "vCPU_hours": 3.3, "longest_run": "Our DFT code, r²SCAN single point (6 atoms, 9×9×9 k-mesh, spin-polarised): 4.1 min on 4 vCPUs (Intel Xeon)", "notes_on_the_results": {"notes": ["Its formation energy is from double hcp Ce (space group P6_3/mmc, ferromagnetic in the lowest state that our search found in PBE0; PBE0 puts this form 16 meV per atom lower than fcc Ce) and fcc Ir (space group Fm-3m)."]}}, {"method": "r²SCAN0", "program": "our DFT code", "notes": ["Elemental Ce has several states of the f electrons in r²SCAN0, and we haven't checked that the lowest is found. So a formation energy is less sure than usual."], "values": {"formation energy": -0.941}, "magnetic_order": "ferromagnetic", "vCPU_hours": 2.8, "longest_run": "Our DFT code, r²SCAN single point (6 atoms, 7×7×7 k-mesh, spin-polarised, light settings): 3.2 min on 4 vCPUs (Intel Xeon)", "notes_on_the_results": {"notes": ["Its formation energy is from distorted fcc Ce (space group I4/mmm, ferromagnetic in the lowest state that our search found in r²SCAN0) and fcc Ir (space group Fm-3m)."]}}, {"method": "r²SCANh", "program": "our DFT code", "notes": ["Elemental Ce has several states of the f electrons in r²SCANh, and we haven't checked that the lowest is found. So a formation energy is less sure than usual."], "values": {"formation energy": -0.89}, "magnetic_order": "ferromagnetic", "vCPU_hours": 2.7, "longest_run": "Our DFT code, r²SCAN single point (6 atoms, 7×7×7 k-mesh, spin-polarised, light settings): 3.2 min on 4 vCPUs (Intel Xeon)", "notes_on_the_results": {"notes": ["Its formation energy is from double hcp Ce (space group P6_3/mmc, ferrimagnetic in the lowest state that our search found in r²SCANh; r²SCANh puts this form 228 meV per atom lower than fcc Ce) and fcc Ir (space group Fm-3m)."]}}], "the RPA": [{"method": "RPA", "program": "VASP 6.6.1", "structure_from": "r²SCAN", "magnetic_order_of_its_ground_state": "ferromagnetic, undecided", "uncertainty_of_the_calculation": {"formation energy": 0.04}, "notes": ["The RPA's orbitals, r²SCAN's and not PBEsol's, were chosen here partly because they matched measured energies and volumes slightly better, in tests that may have included this crystal."], "values": {"formation energy": -0.79}}]}, "without_a_value": [{"methods": ["LAK in VASP"], "why": "It gave no result. The electrons settled in another state when the bands were calculated."}, {"methods": ["r²SCAN in ABINIT"], "why": "Our set-up doesn't run it."}, {"methods": ["AFQMC on cohesion, on r²SCAN in our DFT code"], "why": "Our set-up doesn't run it: This set-up of AFQMC has no energy for a free atom of Ce."}, {"methods": ["diffusion Monte Carlo on cohesion, on r²SCAN in our DFT code"], "why": "Our set-up doesn't run it: This tool has no energy for a free atom of Ce."}]}